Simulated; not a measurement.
{"title": "Ga in place of Ge, by its depth in Cl-covered Ge(110)", "sort": "surface segregation", "process": "epitaxy on Ge from the vapour, or its doping, pretreatment or contamination", "equation": "Ga (deep) + Ge (shallow) → Ga (shallow) + Ge (deep)", "surface": "Cl-covered Ge(110): unreconstructed. Each dangling bond bears Cl. That layer is crowded, so taking an atom from it also relieves strain.", "series": [{"series": "surface segregation, as the dopant changes (crystal: Ge; face: (110); cover: Cl)", "what_changes": "the dopant", "here": "Ga"}, {"series": "surface segregation, as the crystal changes (dopant: Ga; face: (110); cover: Cl)", "what_changes": "the crystal", "here": "Ge"}, {"series": "surface segregation, as the face changes (dopant: Ga; crystal: Ge; cover: Cl)", "what_changes": "the face", "here": "(110)"}, {"series": "surface segregation, as the cover changes (dopant: Ga; crystal: Ge; face: (110))", "what_changes": "the cover", "here": "Cl"}], "method": {"slab": "The slab has 9 atomic layers, and was built at the bulk's r²SCAN+rVV10 lattice constants. Its lowest layer is held, as is the underside's ending of H. The top's reconstruction and cover were chosen, and weren't tested against others. The dopant was relaxed from the lattice's sites. No other form, such as an interstitial, was searched for. For this record DFT relaxed all but the 24 held atoms of the slab's 132 (GaGe₁₀₇H₁₂Cl₁₂), in a periodic cell of 12.00 by 11.31 Å at 90° (1.36 nm²) that is 32.5 Å high.", "dft": "Plane-wave PAW DFT in our DFT code, with a cutoff of 510 eV (around which the plane waves fade out), a 2×2 mesh of k-points shifted from Γ by 0.5 and 0.5 of a step, Gaussian smearing of 0.02 eV and a dipole correction. Each gas is one molecule in a box, at the same cutoff. Structures were converged on r²SCAN+rVV10's own forces, to 0.03 eV/Å unless a doubt says otherwise, by our optimiser, in which a learned potential only chooses the next point. Each energy is then a single point with a search for lower electronic states, magnetic ones included. The values in HSE06-D3(BJ), rev-vdW-DF2, RPBE and ωB97M-V are such single points on r²SCAN+rVV10's structures, and not those methods' own minima or saddles. RPBE has no dispersion term, so can put a state that dispersion binds, as it does a large adsorbed molecule, far too high.", "search": "Each slab was relaxed by DFT from the built lattice, with no search for rebuilt forms, so a lower form may exist."}, "known_errors": ["This sort of step missed our check against measurements. Against 6 measured segregation enthalpies on Si(001) and Ge(001), r²SCAN+rVV10 was off by 0.29 eV on average (53% of their mean size), and too low in 4. On the same structures the error was 0.30 eV (53%) in HSE06-D3(BJ), 0.26 eV (47%) in rev-vdW-DF2, 0.28 eV (51%) in RPBE. Of 9 differences over 0.3 eV between those cases, r²SCAN+rVV10 had the right sign in 8, and was off by 0.39 eV (72%) on average. The references are all one laboratory's, from growth that may not have reached equilibrium, and no compound was checked.", "On our structures, mostly of non-metals, VASP's single points repeated 133 of r²SCAN+rVV10's barriers to 0.008 eV on average (1% of their mean size), and 159 reaction energies to 0.012 eV (1%). A finer k-mesh moved such values by under 0.01 eV on average (under 1%), and by 0.17 eV at most.", "Segregation energies can depend more on the k-mesh than that average, where the dopant gives a carrier. A dopant can also give its carrier to the surface's own states, and its energy then needn't have levelled off by the deep reference's layer.", "Energies are electronic ones, extrapolated to no smearing, with no zero-point, thermal or entropy terms and no spin–orbit coupling. They hold for this slab and coverage, and the slab's size wasn't varied for this case."], "values": [{"quantity": "segregation energy to the top atomic layer", "definition": "The neutral slab's energy with the Ga atom there, less that with it in the sixth atomic layer, so it's negative where the shallower site is favoured. There is one Ga atom to 136 Å² of the face, so neither state is the dilute bulk's. In a covered site the Ga atom starts bonded to that site's Cl.", "eV": {"r²SCAN+rVV10": -0.12, "HSE06-D3(BJ)": 0.01, "rev-vdW-DF2": -0.23, "RPBE": -0.15}, "agreement": "The slab's 3 methods with dispersion lie on both sides of zero, and span 0.24 eV, or 200% of r²SCAN+rVV10's value. RPBE, without dispersion, has the same sign as r²SCAN+rVV10."}, {"quantity": "segregation energy to the second atomic layer", "definition": "As for the value before, at this site.", "eV": {"r²SCAN+rVV10": -0.03, "HSE06-D3(BJ)": 0.08, "rev-vdW-DF2": -0.14, "RPBE": -0.06}, "agreement": "The slab's 3 methods with dispersion disagree on the sign, and span 0.22 eV."}, {"quantity": "segregation energy to the third atomic layer", "definition": "As for the value before, at this site.", "eV": {"r²SCAN+rVV10": -0.07, "HSE06-D3(BJ)": 0.03, "rev-vdW-DF2": -0.16, "RPBE": -0.08}, "agreement": "The slab's 3 methods with dispersion lie on both sides of zero, and span 0.19 eV. RPBE, without dispersion, has the same sign as r²SCAN+rVV10."}, {"quantity": "segregation energy to the fourth atomic layer", "definition": "As for the value before, at this site.", "eV": {"r²SCAN+rVV10": -0.1, "HSE06-D3(BJ)": 0.0, "rev-vdW-DF2": -0.19, "RPBE": -0.1}, "agreement": "The slab's 3 methods with dispersion span 0.19 eV. RPBE, without dispersion, has the same sign as r²SCAN+rVV10."}, {"quantity": "segregation energy to the top atomic layer, with that site's Cl gone to the gas as ½ Cl₂", "definition": "The energy of the slab with a bare Ga atom in its top layer and of half a Cl₂ molecule, less that of the wholly covered slab with the Ga atom in the sixth atomic layer.", "eV": {"r²SCAN+rVV10": 1.2, "HSE06-D3(BJ)": 1.04, "rev-vdW-DF2": 0.98, "RPBE": 0.53}, "agreement": "The slab's 3 methods with dispersion agree on the sign, and span 0.22 eV, or 18% of r²SCAN+rVV10's value. RPBE, without dispersion, has the same sign as r²SCAN+rVV10."}], "notes": ["HSE06-D3(BJ)'s values are less sure, since the program warned of the state “Ga in the top atomic layer” (gap may close).", "In HSE06-D3(BJ) the total moment of 4 of the states doesn't fit the number of electrons, since levels are partly filled over the k-points. A state with a gap may lie lower in that method."], "states": {"about": "All of these are r²SCAN+rVV10's, unless a key names another method. An atom's number is its place in the cell, and a bonded neighbour is any atom within about 1.3 times the sum of the covalent radii, which at a saddle can be a mere contact. Bader's charges are left out where their basins were doubtful, and on a slab with covalent bonds between like atoms, where their signs can mislead. Löwdin's are on another scale, and are too positive by the electrons that their orbitals miss, as their mean shows. Atoms' moments are Hirshfeld's. A slab's gap and edges are those of the whole thin slab at its k-points, surface states and underside included, so they aren't the material's own. Those points omit Γ, so they can overstate even the slab's gap, and serve only to compare states. Where a molecule has no bound empty level, its LUMO is a state of its box. The dipole is the whole cell's, and is positive where its positive end is on top.", "each": [{"state": "Ga in the top atomic layer", "formula": "GaGe₁₀₇H₁₂Cl₁₂", "forms_relaxed_by_dft": 1, "bonded_neighbours_Å": {"Ga8": "Cl131 2.15, Ge5 2.43, Ge4 2.43, Ge20 2.49"}, "loewdin_charges_e": {"Ga8": 0.17, "mean of all atoms": 0.03}, "moments_muB": {"cell": 0.93}, "gap_eV": {"r²SCAN+rVV10": 0.05, "HSE06-D3(BJ)": 0.12}, "band_edges_from_the_vacuum_eV": {"HSE06-D3(BJ)": {"highest_filled": -6.89, "lowest_empty": -6.77}}, "dipole_e_Å": -1.61, "positions_Å": "Ge4 2.07 4.27 23.12; Ge5 5.93 4.27 23.12; Ga8 4.00 5.71 23.48; Ge20 4.00 7.04 21.38; Cl131 4.00 6.03 25.61"}, {"state": "Ga in the second atomic layer", "formula": "GaGe₁₀₇H₁₂Cl₁₂", "forms_relaxed_by_dft": 1, "bonded_neighbours_Å": {"Ga20": "Ge22 2.40, Ge23 2.43, Ge8 2.45, Ge32 2.46"}, "loewdin_charges_e": {"Ga20": -0.14, "mean of all atoms": 0.03}, "gap_eV": {"r²SCAN+rVV10": 0.0, "HSE06-D3(BJ)": 0.0}, "dipole_e_Å": -1.57, "positions_Å": "Ge8 4.01 5.65 23.32; Ga20 3.99 7.09 21.34; Ge22 2.02 8.46 21.14; Ge23 5.99 8.45 21.13; Ge32 4.01 5.68 19.33"}, {"state": "Ga in the third atomic layer", "formula": "GaGe₁₀₇H₁₂Cl₁₂", "forms_relaxed_by_dft": 1, "bonded_neighbours_Å": {"Ga32": "Ge29 2.41, Ge20 2.44, Ge28 2.44, Ge44 2.44"}, "loewdin_charges_e": {"Ga32": -0.12, "mean of all atoms": 0.03}, "gap_eV": {"r²SCAN+rVV10": 0.0, "HSE06-D3(BJ)": 0.0}, "dipole_e_Å": -1.51, "positions_Å": "Ge20 3.99 7.07 21.30; Ge28 2.02 4.26 19.18; Ge29 5.97 4.26 19.19; Ga32 4.01 5.66 19.30; Ge44 3.99 7.05 17.29"}, {"state": "Ga in the fourth atomic layer", "formula": "GaGe₁₀₇H₁₂Cl₁₂", "forms_relaxed_by_dft": 1, "bonded_neighbours_Å": {"Ga44": "Ge46 2.42, Ge56 2.43, Ge32 2.44, Ge47 2.44"}, "loewdin_charges_e": {"Ga44": -0.12, "mean of all atoms": 0.03}, "gap_eV": {"r²SCAN+rVV10": 0.0, "HSE06-D3(BJ)": 0.0}, "dipole_e_Å": -1.43, "positions_Å": "Ge32 4.01 5.68 19.27; Ga44 3.99 7.07 17.27; Ge46 2.03 8.48 17.20; Ge47 5.98 8.47 17.20; Ge56 4.01 5.68 15.27"}, {"state": "Ga in the sixth atomic layer", "formula": "GaGe₁₀₇H₁₂Cl₁₂", "forms_relaxed_by_dft": 1, "bonded_neighbours_Å": {"Ga68": "Ge70 2.42, Ge80 2.42, Ge56 2.42, Ge71 2.43"}, "loewdin_charges_e": {"Ga68": -0.13, "mean of all atoms": 0.03}, "gap_eV": {"r²SCAN+rVV10": 0.0, "HSE06-D3(BJ)": 0.0}, "dipole_e_Å": -1.28, "positions_Å": "Ge56 4.01 5.68 15.22; Ga68 3.99 7.07 13.23; Ge70 2.03 8.48 13.23; Ge71 5.98 8.48 13.23; Ge80 4.01 5.68 11.25"}, {"state": "Ga in the top atomic layer, without that site's Cl", "formula": "GaGe₁₀₇H₁₂Cl₁₁", "forms_relaxed_by_dft": 1, "bonded_neighbours_Å": {"Ga8": "Ge20 2.37, Ge5 2.38, Ge4 2.38"}, "loewdin_charges_e": {"Ga8": 0.14, "mean of all atoms": 0.03}, "gap_eV": {"r²SCAN+rVV10": 1.29, "HSE06-D3(BJ)": 1.66}, "band_edges_from_the_vacuum_eV": {"r²SCAN+rVV10": {"highest_filled": -6.38, "lowest_empty": -5.09}, "HSE06-D3(BJ)": {"highest_filled": -6.6, "lowest_empty": -4.94}}, "dipole_e_Å": -1.31, "positions_Å": "Ge4 2.03 4.36 23.25; Ge5 5.97 4.36 23.25; Ga8 4.00 5.67 22.97; Ge20 4.00 7.12 21.09"}, {"state": "Cl₂ in the gas", "formula": "Cl₂", "bonded_neighbours_Å": {"Cl1": "Cl2 1.99"}, "loewdin_charges_e": {"Cl1": 0.05, "mean of all atoms": 0.05}, "homo_lumo_gap_eV": {"r²SCAN+rVV10": 3.47, "HSE06-D3(BJ)": 4.75}}]}, "run_times": ["r²SCAN+rVV10 relaxation in our DFT code, with the learned potential PET-MAD choosing the steps, 5 runs (132 atoms): 384 to 926 s each on 32 vCPUs (AMD EPYC, Intel Xeon).", "r²SCAN+rVV10 single point in our DFT code, with a search for lower electronic states, 5 runs (132 atoms): 238 to 518 s each on 32 vCPUs (AMD EPYC, Intel Xeon).", "r²SCAN+rVV10 relaxation in our DFT code, with the learned potential PET-MAD choosing the steps (131 atoms): 617 s on 16 vCPUs (Intel Xeon).", "r²SCAN+rVV10 single point in our DFT code, with a search for lower electronic states (131 atoms): 537 s on 16 vCPUs (Intel Xeon 6975P-C).", "r²SCAN+rVV10 relaxation of a molecule in our DFT code, with the learned potential PET-MAD choosing the steps (2 atoms): 25 s on 8 vCPUs (AMD EPYC).", "r²SCAN+rVV10 single point of a molecule in our DFT code, with a search for lower electronic states (2 atoms): 19 s on 8 vCPUs (AMD EPYC).", "rev-vdW-DF2 single point in our DFT code, with a search for lower electronic states, 5 runs (132 atoms): 137 to 502 s each on 32 vCPUs (AMD EPYC, Intel Xeon).", "RPBE single point in our DFT code, with a search for lower electronic states, 5 runs (132 atoms): 118 to 230 s each on 32 vCPUs (AMD EPYC).", "HSE06-D3(BJ) single point in our DFT code, with a search for lower electronic states, 4 runs (132 atoms): 666 to 1,339 s each on 60 vCPUs (AMD EPYC).", "HSE06-D3(BJ) single point in our DFT code, with a search for lower electronic states (132 atoms): 42 s on one H100.", "rev-vdW-DF2 single point in our DFT code, with a search for lower electronic states (131 atoms): 408 s on 16 vCPUs (Intel Xeon).", "RPBE single point in our DFT code, with a search for lower electronic states (131 atoms): 251 s on 16 vCPUs (AMD EPYC).", "HSE06-D3(BJ) single point in our DFT code, with a search for lower electronic states (131 atoms): 1,602 s on 32 vCPUs (AMD EPYC 9755).", "ωB97M-V single point in our DFT code, with a search for lower electronic states (131 atoms): 6,997 s on 32 vCPUs (AMD EPYC 9755).", "rev-vdW-DF2 single point of a molecule in our DFT code, with a search for lower electronic states (2 atoms): 15 s on 8 vCPUs (Intel Xeon).", "RPBE single point of a molecule in our DFT code, with a search for lower electronic states (2 atoms): 8 s on 8 vCPUs (Intel Xeon).", "HSE06-D3(BJ) single point of a molecule in our DFT code, with a search for lower electronic states (2 atoms): 13 s on 8 vCPUs (Intel Xeon).", "ωB97M-V single point of a molecule in our DFT code, with a search for lower electronic states (2 atoms): 32 s on 8 vCPUs (Intel Xeon)."]}